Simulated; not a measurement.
{"formula": "Zr7Ag", "space_group": "Fm-3m", "property": "orbital make-up of the electronic states", "method": {"name": "r²SCAN, with Löwdin's projections of the states", "program": "our DFT code", "known_error": "In our tests on 61 crystals, our DFT code and VASP agreed within 0.05 eV on a centre and 1 point on a share nine times in ten, but another choice of orbitals often changes a share by 10 to 60% of itself, and typically moves a centre by 0.1 eV, or by 0.3 for an early metal's d and 0.7 for a metal's p."}, "notes": ["Our DFT code projects the states on free atoms' orbitals, made orthogonal by Löwdin's method, and our own script averages over energy, so counts and shares are approximate.", "A shell's centre is the mean energy of the middle 80% of its filled states, over all its element's atoms, and its marks are the means around their 10% and 90% points. Its count includes its share of the bonds, so a formally empty shell has one too.", "Energies are from the Fermi level, and states are counted down to −12 eV, or −17 for Zr 4d. A shell may have gaps between its marks, so its centre is a mean and needn't be a level. Weight in a distant band can pull a mark far out, and the centre too.", "Densities of states are of both spins, and are converged to about 5%, except beside narrow peaks and in dips. Those at the Fermi level are averaged over about 0.1 eV, so beside a steep edge they take in its tail.", "The rest of the states lies in shells that aren't named, such as most elements' outer s, or in no orbital, as between the atoms. Most metals' empty p shells aren't projected on, so their neighbours' counts and shares take in part of that weight."], "values": {"filled_shells": {"Zr 4d": {"electrons_per_atom": 3.1, "centre_eV": -1.34, "lower_mark_eV": -2.9, "upper_mark_eV": -0.2}, "Ag 4d": {"electrons_per_atom": 9.7, "centre_eV": -4.98, "lower_mark_eV": -5.1, "upper_mark_eV": -4.4}}, "states_at_the_fermi_level_per_eV_per_atom": 1.75, "mean_states_per_eV_per_atom_in_ranges_from_the_fermi_level": {"−1.5 to 0 eV": 1.26, "−0.3 to 0 eV": 1.48, "0 to 0.3 eV": 1.46, "0 to 1.5 eV": 1.21}, "shares_at_the_fermi_level_percent": {"Zr 4d": 85, "Ag 4d": 1, "the rest": 14}, "states_at_the_fermi_level_per_eV_per_atom_of_its_element": {"Zr 4d": 1.69, "Ag 4d": 0.14}}, "structure": {"cell": {"a": 8.95}, "sites": [["Zr", "4a", 0, 0, 0], ["Zr", "24d", 0, 0.25, 0.25], ["Ag", "4b", 0.5, 0.5, 0.5]], "relaxed_in": "r²SCAN", "starting_structure": "a calculated one from the Alexandria database"}, "ground_state": {"method": "r²SCAN", "program": "our DFT code", "energy_above_hull_meV_per_atom": 142, "magnetic_order": "none"}, "notes_on_the_results": {"notes": ["Within 1.5 eV of the Fermi level the density of states, per eV and atom and averaged over about 0.1 eV, is highest (1.76) at −0.05 eV. It stays above half of that from −0.68 to +1.48 eV. Within 1.5 eV of the Fermi level it is lowest (0.81) at −0.70 eV."]}, "run_times": {"this_property": ["Our DFT code, r²SCAN single point with density of states (8 atoms, 7×7×7 k-mesh, 13×13×13 k-mesh for the density of states): 35 s on 4 vCPUs (Intel Xeon)."]}}